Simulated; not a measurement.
{"formula": "Sr2CuInO3S", "space_group": "P4/nmm", "property": "orbital make-up of the electronic states", "method": {"name": "r²SCAN, with Löwdin's projections of the states", "program": "our DFT code", "known_error": "In our tests on 61 crystals, our DFT code and VASP agreed within 0.05 eV on a centre and 1 point on a share nine times in ten, but another choice of orbitals often changes a share by 10 to 60% of itself, and typically moves a centre by 0.1 eV, or by 0.3 for an early metal's d and 0.7 for a metal's p."}, "notes": ["Our DFT code projects the states on free atoms' orbitals, made orthogonal by Löwdin's method, and our own script averages over energy, so counts and shares are approximate.", "A shell's centre is the mean energy of the middle 80% of its filled states, over all its element's atoms, and its marks are the means around their 10% and 90% points. Its count includes its share of the bonds, so a formally empty shell has one too.", "What a shell has below the lowest energy that is counted, as in the 2s bands of N, O and F, is left out, so its count can be short.", "Energies are from the valence-band top, and states are counted down to −12 eV, or −17 for In 5s. A shell may have gaps between its marks, so its centre is a mean and needn't be a level. Weight in a distant band can pull a mark far out, and the centre too.", "The shares of the highest filled and the lowest empty state are means over any states that are degenerate with them. Those within 0.3 eV can differ, since a flatter band nearby can outweigh that state.", "The empty d shell of Sr is projected on for the shares, and not for the counts.", "The d shell of Sr is wide enough to take in part of the neighbours' states, so its weight in the filled states can be too high.", "These states are calculated without spin–orbit coupling, which would split In 5p.", "The remaining notes are on the crystal's structure and ground state.", "r²SCAN puts Cu's and Ag's filled d levels too high, so such a compound's gap is typically 0.8 to 1.5 eV too narrow, and can close."], "caution": "Some of these results are doubtful; see the notes after them.", "structure": {"origin_choice": 2, "cell": {"a": 4.09, "c": 15.52}, "sites": [["Sr", "2c", 0.25, 0.25, 0.1766], ["Sr", "2c", 0.25, 0.25, 0.4132], ["Cu", "2a", 0.75, 0.25, 0], ["In", "2c", 0.25, 0.25, 0.6998], ["O", "2c", 0.25, 0.25, 0.5651], ["O", "4f", 0.75, 0.25, 0.276], ["S", "2c", 0.25, 0.25, 0.9159]], "relaxed_in": "r²SCAN", "starting_structure": "a calculated one from the Materials Cloud three-dimensional crystals database, as copied in the data set Massive Atomic Diversity"}, "values": {"filled_shells": {"Cu 3d": {"electrons_per_atom": 9.8, "centre_eV": -1.88, "lower_mark_eV": -3.6, "upper_mark_eV": -0.7}, "In 5s": {"electrons_per_atom": 0.5, "centre_eV": -6.54, "lower_mark_eV": -8.9, "upper_mark_eV": -4.7}, "In 5p": {"electrons_per_atom": 0.8, "centre_eV": -4.4, "lower_mark_eV": -5.8, "upper_mark_eV": -2.9}, "O 2p": {"electrons_per_atom": 5.2, "centre_eV": -3.15, "lower_mark_eV": -5.2, "upper_mark_eV": -2.2}, "S 3p": {"electrons_per_atom": 5.1, "centre_eV": -3.67, "lower_mark_eV": -5.5, "upper_mark_eV": -0.6}}, "shares_within_0.3_eV_of_the_valence_band_top_percent": {"Cu 3d": 52, "S 3p": 43, "Sr 4d": 3, "O 2p": 1, "the rest": 2}, "shares_within_0.3_eV_of_the_conduction_band_bottom_percent": {"In 5s": 23, "O 2p": 6, "In 5p": 3, "S 3p": 2, "Sr 4d": 1, "the rest": 64}, "shares_of_the_highest_filled_state_percent": {"Cu 3d": 49, "S 3p": 48, "Sr 4d": 1, "the rest": 1}, "shares_of_the_lowest_empty_state_percent": {"In 5s": 23, "O 2p": 4, "In 5p": 3, "the rest": 71}}, "ground_state": {"method": "r²SCAN", "program": "our DFT code", "energy_above_hull_meV_per_atom": 68, "magnetic_order": "none"}, "notes_on_the_results": {"notes": ["The rest of the states lies in shells that aren't named, such as most elements' outer s, or in no orbital, as between the atoms. At the conduction-band bottom it is so large that the named shells are a poor description. Most metals' empty p shells aren't projected on, so their neighbours' counts and shares take in part of that weight."]}, "run_times": {"this_property": ["Our DFT code, r²SCAN single point with density of states, 2 runs (16 atoms, 108 k-points, 784-point k-mesh for the density of states): 17 to 18 s each on 16 vCPUs (AMD EPYC).", "Of these, the runs added for the analysis of the shells (methods run: r²SCAN) used 4.8 vCPU-minutes.", "Of these, the runs added for the analysis of the band edges (methods run: r²SCAN) used 4.5 vCPU-minutes.", "A calculation may also rest on runs that weren't added for it."]}}